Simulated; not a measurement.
{"formula": "Hf4Ru3Ir", "space_group": "I4/mmm", "property": "electric field gradients and quadrupole couplings", "method": {"name": "r²SCAN", "program": "dft", "known_error": "These runs use the DFT code's usual PAW data, as the ground state did."}, "notes": ["The gradients are for atoms at rest. Vzz is the tensor's principal value of largest size. A coupling is the size of eQVzz/h, for the isotope's tabulated quadrupole moment Q (Stone, IAEA, INDC(NDS)-0833, 2021). A site's number counts its element's sites in the structure's order.", "Spin–orbit coupling is left out, which can move the gradients at and beside Hf and Ir. In our tests it moved some heavy elements' by next to nothing, and Bi's in Bi₂Se₃ by over half.", "The gradients are those of the magnetic state, whose order, uneven filling of the orbitals or slight distortion can give a site a gradient or an asymmetry that the structure's symmetry forbids. Where it makes a site's atoms differ, the largest is given. An NQR line leaves out the hyperfine field of that order, which would split it."], "caution": "Some of these results are doubtful; see the notes after them.", "structure": {"cell": {"a": 4.591, "c": 12.881}, "sites": [["Hf", "8g", 0, 0.5, 0.1256], ["Ru", "2a", 0, 0, 0], ["Ru", "4e", 0, 0, 0.2499], ["Ir", "2b", 0, 0, 0.5]], "relaxed_in": "r²SCAN", "starting_structure": "a guess, made by putting other elements into another crystal's structure, and relaxing or resizing it with learned potentials"}, "values": {"sites": {"Hf": {"Vzz_1e21_V_per_m2": -1.81, "asymmetry": 0.42, "isotope": "177Hf", "quadrupole_coupling_size_MHz": 148, "highest_NQR_line_MHz": 31.0}, "Ru1": {"Vzz_1e21_V_per_m2": -3.1, "asymmetry": 0.0, "isotope": "101Ru", "quadrupole_coupling_size_MHz": 34.4, "highest_NQR_line_MHz": 10.3}, "Ru2": {"Vzz_1e21_V_per_m2": 1.26, "asymmetry": 0.0, "isotope": "101Ru", "quadrupole_coupling_size_MHz": 14.0, "highest_NQR_line_MHz": 4.2}, "Ir": {"Vzz_1e21_V_per_m2": -1.24, "asymmetry": 0.0, "Vzz_axis": "along c", "isotope": "191Ir", "quadrupole_coupling_size_MHz": 24.4, "highest_NQR_line_MHz": 12.2}}}, "ground_state": {"method": "r²SCAN", "program": "dft", "energy_above_hull_meV_per_atom": 28, "magnetic_order": "ferromagnetic", "kind_of_order_is_decided_in_this_method": false}, "notes_on_the_results": {"notes": ["By Löwdin's projections in the DFT code, Ir's d orbitals hold 7.95 electrons, and dxy + dx²−y² − (dxz + dyz)/2 − dz² is +0.03, with z along the axis of Vzz. These counts move charge from anions to cations, so they compare only between sites with like neighbours, and to about 0.03 electron. A positive imbalance makes Vzz more positive, but uneven p orbitals, which aren't counted, often outweigh it.", "The gradient at Ir is less sure than the known error says.", "At Hf, Ru1 and Ru2, a coarser mesh of k-points may change the gradient by up to a quarter, or by 0.04 × 10²¹ V/m² where it is small.", "The remaining notes are on the crystal's structure and ground state.", "The magnetic order is undecided, since the lowest states are too close to rank with confidence. DFT often gives a metal weak moments that the real one lacks, so this one's may not be real."]}, "run_times": {"this_property": ["r²SCAN single point with electric field gradients (8 atoms, 3,087 k-points, spin-polarised): 2.4 min on 16 vCPUs (Intel Xeon).", "r²SCAN single point with electric field gradients on a coarser k-mesh as a check (8 atoms, 1,600 k-points, spin-polarised): 6.8 min on 4 vCPUs (Intel Xeon).", "r²SCAN single point (8 atoms, 784 k-points, spin-polarised): 91 s on 4 vCPUs (AMD EPYC).", "Together these used 71 vCPU-minutes."]}}